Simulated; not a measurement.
{"formula": "Fr2In3", "space_group": "I4/mmm", "property": "optical response and colour of a metal", "method": {"name": "r²SCAN", "program": "dft", "known_error": "In our tests on 21 metals, its reflectance near 633 nm missed the measured one by 4 percentage points in the median, but by 19 to 28 in copper, TiN and AuAl₂, and in an earlier test by 38 in VN."}, "notes": ["The spectrum is that of independent particles, without local fields or spin–orbit coupling. The free electrons' damping isn't calculated, but taken as 0.1 eV. The transitions between bands are smeared by 0.1 eV, and their lifetimes, which would smooth peaks and dips, are left out.", "A reflectance is a flat surface's at normal incidence, and the colour is that of its mirror reflection in daylight. They and ε are means over polarisations. The film is free-standing and has that mean ε, and the sunlight is AM1.5G. The sphere is far smaller than the wavelength, and a value for a range is a mean over photon energy.", "The remaining notes are on the crystal's structure and ground state.", "Nearly all the compounds of Fr from which the hull is built are copies of like elements' compounds, so a missing competing phase is likelier than usual."], "caution": "Some of these results are doubtful; see the notes after them.", "structure": {"cell": {"a": 7.004, "c": 17.228}, "sites": [["Fr", "4d", 0, 0.5, 0.25], ["Fr", "4e", 0, 0, 0.3873], ["In", "4e", 0, 0, 0.1357], ["In", "8i", 0.2946, 0, 0]], "relaxed_in": "r²SCAN", "starting_structure": "a guess, made by putting other elements into another crystal's structure, with its cell estimated from like compounds, by learned potentials and a fit to DFT's volumes"}, "values": {"unscreened_plasma_energy_of_free_electrons_eV": null, "polarisation_of_plasmon_and_onset": "none, as they are those of the mean ε", "lowest_plasmon_eV": null, "interband_onset_eV": 0.39, "reflectance_percent": {"450 nm": 52, "550 nm": 57, "633 nm": 55, "650 nm": 54}, "permittivity_at_633_nm": {"ε1": 1.4, "ε2": 20}, "interband_ε2": {"0.5 eV": 3.6, "0.75 eV": 11, "1 eV": 12, "1.25 eV": 20, "1.5 eV": 31, "2 eV": 21, "3 eV": 10, "5 eV": 2.8}, "colour_CIELAB": {"L*": 80, "a*": -1, "b*": 4, "C*": 4}, "sunlight_absorbed_by_an_opaque_piece_percent": 48, "daylight_through_a_10_nm_film_percent": 26, "width_of_hyperbolic_range_eV": 0.0, "absorption_of_a_small_sphere_in_water_um2_per_um3": {"400 to 700 nm": 19, "700 to 1350 nm": 3.3}, "mean_interband_ε2_from_800_to_2500_nm": 16}, "ground_state": {"method": "r²SCAN", "program": "dft", "energy_above_hull_meV_per_atom": 0, "magnetic_order": "none"}, "notes_on_the_results": {"notes": ["In this method it is a semimetal, whose few free carriers depend on how the Fermi level is smeared. Their plasma energy comes out about 0.8 eV (0.9 across c and 0.3 along c), which is too rough to count as a value, and the plasmon gets none either.", "Up to 8 eV, the mean ε₂ of the transitions between bands has a local peak of 31 at 1.6 eV. It first reaches 1 at 0.39 eV.", "At 633 nm, by axis, ε is −4.3 + 23i across c and 13 + 16i along c. Depending on the polarisation, it reflects 59% across c and 45% along c, a contrast of 15 points by the unrounded values.", "The absorption of a small sphere of it in water has no strong, clear peak between 0.5 and 5 eV, but rises to 188 μm² per μm³ by 5 eV. The sphere's plasmon needs ε₁ near −3.5 and a small ε₂.", "From 1.71 eV to 2.23 eV, ε₁ is negative for one polarisation and positive for another, and that is the widest of several such stretches. But to count as hyperbolic it has to be larger in size than ε₂ in both, and no such range is 0.05 eV wide. Within that stretch it comes nearest at 2.11 eV, where ε is −6.5 + 19i across c and 8.6 + 23i along c.", "The remaining notes are on the crystal's structure and ground state.", "The ground state's bands, in r²SCAN, touch or overlap only slightly, and that functional can close a real gap."]}, "run_times": {"this_property": ["r²SCAN single point with independent-particle optics (10 atoms, 75 k-points, 110 empty bands, k·p interpolation between the k-points): 71 min on 4 vCPUs (Intel Xeon)."]}}